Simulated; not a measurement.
{"formula": "Ag3Ni3TeO8", "space_group": "C2/m", "property": "electric field gradients and quadrupole couplings", "method": {"name": "r²SCAN+U (U = 2.4 eV on Ni)", "program": "our DFT code", "known_error": "In our tests on 74 crystals, none a known magnet or with a U, 83 quadrupole couplings lay typically 10% from the measured ones, but small ones can be far off, and in four salts with nearly degenerate d orbitals Fe's Mössbauer splittings were mostly 1.6 to 3 times too large."}, "notes": ["The gradients are for atoms at rest. Vzz is the tensor's principal value of largest size. A coupling is the size of eQVzz/h, for the isotope's tabulated quadrupole moment Q (Stone, IAEA, INDC(NDS)-0833, 2021). A site's number counts its element's sites in the structure's order.", "Spin–orbit coupling is left out, which can move the gradients at and beside Te. In our tests it moved some heavy elements' by next to nothing, and Bi's in Bi₂Se₃ by over half.", "The gradients are those of the magnetic state, whose order, uneven filling of the orbitals or slight distortion can give a site a gradient or an asymmetry that the structure's symmetry forbids. Where it makes a site's atoms differ, the largest is given. An NQR line leaves out the hyperfine field of that order, which would split it.", "The remaining notes are on the crystal's structure and ground state.", "r²SCAN+U can choose the wrong magnetic order, or give one to a crystal that really has none."], "caution": "Some of these results are doubtful; see the notes after them.", "structure": {"cell": {"a": 10.393, "b": 6.054, "c": 7.296, "beta": 121.8}, "sites": [["Ag", "2a", 0, 0, 0], ["Ag", "4e", 0.25, 0.25, 0], ["Ni", "2c", 0, 0, 0.5], ["Ni", "4f", 0.25, 0.25, 0.5], ["Te", "2d", 0, 0.5, 0.5], ["O", "4i", 0.1098, 0, 0.3374], ["O", "4i", 0.406, 0, 0.6648], ["O", "8j", 0.1409, 0.2612, 0.6672]], "relaxed_in": "r²SCAN+U (U = 2.4 eV on Ni)", "starting_structure": "a calculated one from the Alexandria database"}, "values": {"sites": {"Ag1": {"Vzz_1e21_V_per_m2": -16.7, "asymmetry": 0.02}, "Ag2": {"Vzz_1e21_V_per_m2": -18.4, "asymmetry": 0.14}, "Ni1": {"Vzz_1e21_V_per_m2": -3.95, "asymmetry": 0.04, "isotope": "61Ni", "quadrupole_coupling_size_MHz": 15.5, "highest_NQR_line_MHz": 7.75}, "Ni2": {"Vzz_1e21_V_per_m2": -2.32, "asymmetry": 0.19, "isotope": "61Ni", "quadrupole_coupling_size_MHz": 9.07, "highest_NQR_line_MHz": 4.56}, "Te": {"Vzz_1e21_V_per_m2": -14.5, "asymmetry": 0.21}, "O1": {"Vzz_1e21_V_per_m2": -4.88, "asymmetry": 0.28, "Vzz_axis": "along a", "isotope": "17O", "quadrupole_coupling_size_MHz": 3.02, "highest_NQR_line_MHz": 0.893}, "O2": {"Vzz_1e21_V_per_m2": 10.7, "asymmetry": 0.36, "Vzz_axis": "towards a neighbouring Te", "isotope": "17O", "quadrupole_coupling_size_MHz": 6.65, "highest_NQR_line_MHz": 1.95}, "O3": {"Vzz_1e21_V_per_m2": 7.8, "asymmetry": 0.72, "Vzz_axis": "towards a neighbouring Te", "isotope": "17O", "quadrupole_coupling_size_MHz": 4.83, "highest_NQR_line_MHz": 1.34}}}, "ground_state": {"method": "r²SCAN+U", "program": "our DFT code", "energy_above_hull_meV_per_atom": 24, "magnetic_order": "ferrimagnetic", "kind_of_order_is_decided_in_this_method": false}, "notes_on_the_results": {"notes": ["By Löwdin's projections, O1's p orbital along the axis of Vzz holds 1.78 electrons, and the two across it 1.67 each on average; O2's p orbital along the axis of Vzz holds 1.50 electrons, and the two across it 1.79 each on average; O3's p orbital along the axis of Vzz holds 1.56 electrons, and the two across it 1.78 each on average. These counts move charge from anions to cations, so they compare only between sites with like neighbours, and to about 0.03 electron. In our tests such counts followed large changes of a gradient, but not always those of about 10%.", "The gradient at Ni1 and Ni2 is less sure than the known error says. In our repeats of gradients over 0.3 × 10²¹ V/m² that passed our other checks, our DFT code's and VASP's sizes differed by over a quarter at 17 of 48 sites of Ni and 12 of 44 of Ir, against 4% of all others.", "At Ag1, Ag2, Ni1, Ni2 and Te, a coarser mesh of k-points may change the gradient by up to a quarter, or by 0.04 × 10²¹ V/m² where it is small.", "The remaining notes are on the crystal's structure and ground state.", "The magnetic order is undecided, since the lowest states are too close to rank with confidence.", "The electrons with a U may settle in several states, and this is the lowest that a search found in this cell.", "The ground state's Fermi level lies about 0.4 eV below a gap of about 1.0 eV, with 1 hole between them for every 15 atoms.", "The crystal comes out as a metal with its U, which suits insulators: a U favours moments, and an order of charges or orbitals that would open a gap can be missed."]}, "run_times": {"this_property": ["Our DFT code, r²SCAN+U single point with electric field gradients, 2 runs (15 atoms, spin-polarised): 65 s (448 k-points) and 1.9 min (972 k-points) on 16 vCPUs (AMD EPYC).", "Our DFT code, r²SCAN+U single point (15 atoms, 8×8×8 k-mesh, spin-polarised): 78 s on 16 vCPUs (AMD EPYC).", "Together these used 69 vCPU-minutes."]}}